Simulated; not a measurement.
{"material": "amorphous Ti₃₉Ta₃₇Zr₂₄ oxide", "nominal_atomic_percent": {"O": 68.6, "Ta": 11.62, "Ti": 12.24, "Zr": 7.54}, "how_its_cells_were_made": "The learned potential PET-MAD-S 1.6 cooled 6 melts of about 102 atoms (starting temperature 4000 to 4400 K) at 87 to 97 K/ps, with its pressure corrected to DFT's, to 45% of their starting temperature, and then to 300 K in a few ps. VASP, in r²SCAN+rVV10 without spin, then relaxed each glass's atoms and volume at 0 K. Springs kept the hot anions from pairing. So fast a quench leaves more disorder than a real glass has, and the composition may really crystallise or unmix.", "cell": "Number 4 of 6. One cell's values scatter about the glass's.", "atoms_in_the_cell": {"O": 70, "Ta": 12, "Ti": 13, "Zr": 7}, "structure": {"method": "A learned potential's quench, last relaxed in r²SCAN+rVV10 by our DFT code.", "cubic_cell_side_angstrom": 10.74, "positions_angstrom": {"O": [[4.14, 0.48, 9.6], [3.82, 2.58, 8.05], [0.97, 9.78, 9.28], [1.39, 3.39, 9.12], [5.88, 6.9, 9.21], [5.53, 8.41, 3.3], [6.16, 5.73, 7.15], [4.39, 7.09, 6.05], [9.02, 4.5, 9.56], [1.87, 6.3, 2.39], [10.53, 6.5, 10.22], [2.21, 7.86, 10.23], [0.03, 8.84, 1.02], [10.68, 3.87, 1.01], [4.12, 1.02, 4.84], [4.51, 0.12, 2.52], [0.97, 9.26, 3.13], [10.34, 2.43, 5.53], [4.63, 9.07, 10.56], [5.4, 9.41, 6.1], [3.03, 5.03, 5.96], [6.66, 0.09, 4.32], [0.35, 4.7, 4.32], [9.57, 0.25, 1.99], [8.06, 1.36, 6.03], [7.42, 8.03, 6.46], [6.59, 10.04, 0.92], [8.43, 8.67, 2.86], [0.68, 0.25, 5.38], [9.89, 6.43, 2.39], [3.74, 8.2, 8.1], [2.57, 10.26, 0.64], [9.13, 9.89, 6.8], [2.81, 10.56, 7.6], [5.47, 1.03, 7.12], [9.94, 1.62, 8.08], [8.86, 3.9, 7.25], [1.34, 8.52, 6.78], [9.47, 6.09, 6.2], [1.9, 0.89, 3.07], [5.35, 2.71, 2.96], [4.11, 5.57, 3.76], [10.54, 2.41, 3.12], [8.19, 3.78, 1.27], [6.55, 3.35, 8.64], [1.85, 6.97, 4.98], [10.21, 8.31, 4.81], [5.84, 1.73, 0.21], [3.9, 5.02, 8.4], [5.48, 4.31, 10.7], [0.53, 4.32, 6.89], [6.29, 5.05, 2.21], [3.34, 2.23, 1.18], [1.63, 6.02, 8.07], [6.41, 9.22, 8.47], [5.54, 3.41, 5.57], [7.32, 0.98, 8.65], [8.15, 3.74, 4.47], [8.91, 1.99, 10.41], [4.45, 6.86, 1.32], [9.92, 7.59, 8.09], [8.75, 9.06, 9.98], [0.61, 1.41, 0.74], [2.66, 4.95, 0.22], [7.67, 1.84, 2.51], [7.67, 6.84, 0.51], [6.43, 6.09, 4.5], [3.07, 9.3, 4.71], [2.18, 2.46, 6.21], [2.49, 3.31, 3.67]], "Ta": [[2.34, 3.95, 7.58], [5.71, 7.71, 7.39], [3.58, 1.21, 6.7], [4.8, 9.81, 4.27], [2.93, 9.56, 9.39], [9.62, 4.25, 5.51], [2.54, 7.11, 6.85], [2.09, 5.37, 3.99], [6.32, 3.33, 1.39], [5.17, 5.25, 5.51], [9.54, 2.19, 1.45], [10.5, 8.45, 9.89]], "Ti": [[8.51, 2.69, 8.77], [5.46, 6.5, 2.82], [2.76, 6.62, 0.76], [9.87, 0.9, 6.5], [5.55, 5.01, 9.03], [4.74, 10.73, 0.62], [5.69, 1.73, 8.96], [9.26, 7.97, 6.39], [1.04, 2.09, 4.31], [10.12, 8.12, 2.82], [3.58, 1.88, 2.89], [1.05, 10.52, 1.62], [1.21, 9.26, 4.98]], "Zr": [[9.17, 5.53, 0.73], [10.2, 5.49, 8.22], [7.69, 10.44, 2.51], [6.81, 8.41, 10.39], [7.08, 10.41, 6.89], [1.69, 3.2, 0.31], [6.83, 2.25, 4.55]]}}, "density": {"method": "The volume that VASP's r²SCAN+rVV10 gave after the learned potential's quench.", "known_error": "It was 4% from the measured density (root mean square) in 45 oxide glasses and dense films.", "g_per_cm3": 6.1}, "thermal_conductivity": {"method": "Calculated by the harmonic theory of Allen and Feldman, in r²SCAN+rVV10 without spin, by our plane-wave PAW DFT code. That relaxed the cell's atoms again at its volume, to 0.003 eV/Å, and found its force constants by perturbation theory, at 500 eV and Γ. They were interpolated to 4×4×4 wavevectors, with the long-ranged forces of the Born charges. A mode's diffusivity sums its couplings to the others by the heat flux, and we gave that sum's delta function a Gaussian's standard deviation of 1.2 meV, which is four spacings of the lower half of the modes. The modes have Bose–Einstein statistics, and the structure is frozen at every temperature. Anharmonicity, the long free paths of sound waves, any electrons' heat and a film's interfaces are left out.", "known_error": "It usually reads low, and it failed its check on films. For about 55 bulk oxide glasses at room temperature, it gave a median 0.8 of the measured value, and 0.65 to 1.1 for eight in ten. About a quarter of those were measured as diffusivities, which we multiplied by our own heat capacities. For 19 oxide and nitride films the median was 0.8 too, but that range was 0.5 to 1.6, and it predicted the changes between one laboratory's films no better than assuming none. In–Zn and In–Ga–Zn oxides read 0.45 to 0.75, and no oxide of Hf or Zr could be checked. Other temperatures are nearly unchecked, and the cold values can be much lower still, as Si₃N₄'s was at 100 K.", "at_300_k_w_per_m_k": 0.951, "along_x_y_and_z_at_300_k_w_per_m_k": [0.927, 0.986, 0.941], "by_temperature_w_per_m_k": {"100 K": 0.444, "150 K": 0.636, "200 K": 0.776, "250 K": 0.878, "300 K": 0.951, "400 K": 1.05, "500 K": 1.1, "600 K": 1.13}}, "dielectric_response": {"method": "Perturbation theory in r²SCAN+rVV10 by our DFT code, on a shifted 2×2×2 mesh, with the ions' part from the harmonic modes at Γ. One soft mode can dominate that part in a cell.", "known_error": "These weren't themselves checked against measurements. In 356 oxide cells both constants were a median 2% above those of a method in VASP, whose static constant erred by about 25% against measured oxides. That one was 1.6 to 1.8 times too high for five of nine films with much La or Zr, and only 0.4 to 0.6 of the four highest measured constants, those of Nb₂O₅, SrTa₂O₆, LaLuO₃ and a bismuth borate.", "electronic_dielectric_constant": 5.02, "static_dielectric_constant": 25.1, "mean_born_charges_e": {"O": -2.6, "Ta": 6.39, "Ti": 5.23, "Zr": 5.35}}, "run_times": ["r²SCAN+rVV10 relaxation, perturbation theory with a field and Allen–Feldman sums in our DFT code (102 atoms): 629 s on 16 vCPUs (AMD EPYC)."]}